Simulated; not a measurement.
{"formula": "CaIr2O6", "space_group": "Pnma", "property": "surface energy and work function", "of": {"face": "(0 1 0)", "terminations": ["CaO2, with O at 1.34 Å beneath it as cut", "O, with O at 0.16 Å and 2 Ir at 0.47 Å beneath it as cut"]}, "method": {"name": "r²SCAN on a slab", "program": "our DFT code", "known_error": "In our r²SCAN tests on four faces of Fe and Ni, work functions were 0.25 to 1.0 eV too low, and Fe's mean surface energy matched measurement; other magnets' are untested."}, "notes": ["The slab was started in the crystal's magnetic order, and no other was tried at the face.", "The surface stress is rough: in our test on one face of a metal, it went from 0.8 to 1.9 N/m with the mesh and the thickness.", "The moments are sizes, for each element's outermost atoms, however deep those lie. Each is within a sphere whose radius is about 0.4 of its atom's shortest bond, so a change in that bond at the face changes the value by that alone.", "The cut breaks 10.4 Ca–O (2.36 to 2.47 Å) and 6.9 Ir–O (1.93 to 1.95 Å) bonds per nm², for the two new faces together.", "The slab's two sides differ, so its energy and stress are their means, and any pair of numbers is in the order of the terminations.", "The slab is bare and stoichiometric. A learned potential (PET-OMat) chose its cut and starting positions, from which r²SCAN relaxed it, with its middle held. A reconstruction may have been missed, and no other thickness was tried.", "The values leave out spin–orbit coupling.", "The remaining notes are on the crystal's structure and ground state.", "Without a U, r²SCAN can turn an insulating oxide or halide with moments into a metal.", "The magnetic orders were compared without spin–orbit coupling, which is strong on Ir, and can change which is lowest.", "r²SCAN can give a metal moments that are too large, or that the real one lacks, and can choose the wrong order."], "caution": "Some of these results are doubtful; see the notes after them.", "structure": {"cell": {"a": 10.926, "b": 7.276, "c": 5.285}, "sites": [["Ca", "4c", 0.0454, 0.25, 0.0398], ["Ir", "8d", 0.1386, 0.5013, 0.5593], ["O", "4c", 0.1461, 0.25, 0.4345], ["O", "4c", 0.3738, 0.25, 0.1861], ["O", "8d", 0.0237, 0.5428, 0.2731], ["O", "8d", 0.2143, 0.0653, 0.8777]], "relaxed_in": "r²SCAN", "starting_structure": "a guess, made by putting other elements into another crystal's structure, and relaxing or resizing it with learned potentials", "slab": {"atoms": 72, "thickness_A": 14.6, "surface_cell": {"a": 5.28, "b": 10.93, "gamma": 90.0}}}, "values": {"mean_surface_energy_J_per_m2": 1.21, "work_function_eV": [4.28, 5.34], "mean_tensile_surface_stress_averaged_over_directions_N_per_m": -0.2, "outer_atoms_move_out_from_slab_middle_A": [{"Ca": -0.19, "O": -0.05}, {"O": 0.03}], "moment_within_spheres_of_topmost_atoms_μB": [{"Ir": 0.71}, {"Ir": 0.07}], "their_moment_within_spheres_in_the_crystal_μB": [{"Ir": 0.58}, {"Ir": 0.58}]}, "ground_state": {"method": "r²SCAN", "program": "our DFT code", "energy_above_hull_meV_per_atom": 4, "magnetic_order": "antiferromagnetic"}, "notes_on_the_results": {"notes": ["Those differ slightly, which adds to the error of any difference between the runs, and can by itself fail a check.", "Another cut of this face gives 1.19 J/m².", "The remaining notes are on the crystal's structure and ground state.", "An estimate puts this formula's other structure higher. It rests on a stored DFT result in VASP's r²SCAN, shifted by a fit to the scale of our DFT code's r²SCAN. Only the shift depends on a structure that a learned potential relaxed.", "Spin–orbit coupling takes the ground state's density of states at the Fermi level from 0.28 to 0.50 per eV per atom.", "By the formula's charges, its Ir has four 5d electrons, and in an octahedron spin–orbit coupling usually leaves such an ion with no moment (J = 0). So the real crystal may well have no moments on Ir, and no order of them. In our tests K₂OsBr₆ and Ba₂YIrO₆ kept their moments even with the coupling, though both are really non-magnetic (Warzanowski et al., doi:10.1103/PhysRevB.108.125120, 2023; and Hammerath et al., arXiv:1707.06027, 2017).", "Spin–orbit coupling takes the ground state's largest spin moment from 0.58 to 0.34 μB."]}, "run_times": {"this_property": ["The learned potential PET-OMat, first guess at the structure, which DFT may not use (36 atoms): 13 s on 4 vCPUs (AMD EPYC).", "The learned potential PET-OMat, screening and relaxations of candidate slabs, 5 runs: from 2.1 min (at most 96 atoms, 1 face) to 8.8 min (at most 157 atoms, 9 faces) on 16 vCPUs (AMD EPYC), summing to 22 min.", "Our DFT code, r²SCAN relaxation in a fixed cell, 3 runs (spin-polarised, cell with vacuum): from 2.2 min (36 atoms, 35 k-points, 9 steps) to 8.1 min (72 atoms, 21 k-points, 8 steps) on 16 vCPUs (AMD EPYC), summing to 17 min.", "Our DFT code, r²SCAN single point, 8 runs (spin-polarised): from 2.1 min (36 atoms, 88 k-points, cell with vacuum) to 7.5 min (72 atoms, 55 k-points, cell with vacuum) on 16 vCPUs (AMD EPYC), summing to 37 min.", "Our DFT code, r²SCAN relaxation in a fixed cell (72 atoms, 28 k-points, spin-polarised, cell with vacuum, 7 steps): 52 min on 16 vCPUs (AMD EPYC).", "Our DFT code, r²SCAN relaxation in a fixed cell (72 atoms, 21 k-points, spin-polarised, cell with vacuum, 11 steps): 2.8 h on 32 vCPUs (AMD EPYC).", "Our DFT code, r²SCAN single point with band energies (72 atoms, 55 k-points, bands at 18 k-points, spin-polarised, cell with vacuum): 5.1 min on 16 vCPUs (AMD EPYC).", "Our DFT code, r²SCAN relaxation in a fixed cell, with its SCF unconverged (72 atoms, 21 k-points, spin-polarised, cell with vacuum): 36 min on 16 vCPUs (AMD EPYC).", "Together these used 135 vCPU-hours.", "These runs were for 5 cuts of its faces together."]}}